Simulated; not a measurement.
{"formula": "Ti2Fe2Rh2GaAl", "space_group": "P-4m2", "property": "elastic stiffness", "method": {"name": "r²SCAN, from the stresses under strains of about 1% with the atoms relaxed, at 0 K", "program": "dft", "known_error": "In our tests of r²SCAN on semiconductors and insulators without moments, the bulk modulus was typically 6% from the measured one (167 crystals), and the shear modulus 4%, mostly too high (57). The strained cells have tetrahedra with Blöchl's correction."}, "notes": ["The constants are the independent ones, in Voigt's notation, with x along a and y in the plane of a and b.", "The first three moduli are a polycrystal's, as Hill's means of Reuss's and Voigt's bounds, and they give the sound speeds and the Debye temperature. The hydrostatic bulk modulus is a single crystal's, in the limit of zero pressure. The minimum conductivity is Cahill's estimate of what vibrations alone would carry in the same solid fully disordered, at high temperature, and isn't the crystal's.", "An elastically stable crystal can still have unstable vibrations.", "The remaining notes are on the crystal's structure and ground state.", "r²SCAN puts the magnetic metals Cr, Fe and Co too low in energy beside many of their compounds, so one that has been made can seem unstable, most of all where that element is among its competing phases.", "In an intermetallic compound, boride, carbide or silicide of a transition metal, the gap in r²SCAN can be too wide as well as too narrow."], "values": {"bulk_modulus_GPa": 214, "shear_modulus_GPa": 129, "young_modulus_GPa": 321, "poisson_ratio": 0.25, "elastically_stable": true, "elastic_constants_GPa": {"C11": 387, "C12": 124, "C13": 132, "C33": 380, "C44": 132, "C66": 124}, "density_g_per_cm3": 8.14, "hydrostatic_bulk_modulus_GPa": 214, "bulk_modulus_bounds_GPa": [214, 214], "shear_modulus_bounds_GPa": [129, 129], "universal_anisotropy_index": 0.0, "bulk_over_shear_modulus": 1.67, "young_moduli_along_x_y_z_GPa": [323, 323, 312], "linear_compressibilities_along_x_y_z_per_TPa": [1.56, 1.56, 1.55], "longitudinal_sound_speed_km_per_s": 6.88, "transverse_sound_speed_km_per_s": 3.97, "mean_sound_speed_km_per_s": 4.41, "debye_temperature_K": 559, "minimum_lattice_thermal_conductivity_W_per_m_K": 1.5}, "structure": {"cell": {"a": 4.19, "c": 5.926}, "sites": [["Ti", "1a", 0, 0, 0], ["Ti", "1c", 0.5, 0.5, 0.5], ["Fe", "2g", 0, 0.5, 0.2506], ["Rh", "2g", 0, 0.5, 0.7476], ["Ga", "1b", 0.5, 0.5, 0], ["Al", "1d", 0, 0, 0.5]], "relaxed_in": "r²SCAN", "starting_structure": "a calculated one from the Open Quantum Materials Database"}, "ground_state": {"method": "r²SCAN", "program": "dft", "energy_above_hull_meV_per_atom": 30, "magnetic_order": "none"}, "run_times": {"this_property": ["r²SCAN relaxation in a fixed cell for the elastic constants, 4 runs (8 atoms, 3,072 k-points): from 26 s (3 steps) to 58 s (4 steps) on 16 vCPUs (AMD EPYC), summing to 2.9 min."]}}